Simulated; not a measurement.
{"formula": "C6H18FeHgN4Sb2Se5", "space_group": "P-1", "property": "Mössbauer parameters", "of": {"nucleus": "121Sb"}, "method": {"name": "r²SCAN+rVV10", "program": "dft", "known_error": "In our tests its isomer shifts missed 16 measured ones by 0.5 mm/s on average, and its quadrupole couplings missed 83 measured ones of various elements, three of them Sb's, by 10% in the median."}, "notes": ["The parameters are for atoms at rest. Velocities are for the γ ray of 37.13 keV. The coupling is eQVzz, for the ground level's tabulated quadrupole moment Q of −543 mb (Stone, IAEA, INDC(NDS)-0833, 2021). A site's number counts its element's sites in the structure's order.", "The hyperfine field rests on the calculated magnetic order, leaves out its orbital and dipolar parts, and isn't given as a value. At Sb in Pd₂MnSb it was 15% too large (Phys. Rev. C 13, OSTI 7362589).", "The isomer shift is against InSb, from the density at the nucleus by a straight line that is fitted to the measured shifts of 16 sites. In our tests that line put InSb itself at +0.47 mm/s, and not at zero. How well it ranks similar crystals hasn't been tested.", "Spin–orbit coupling is left out, which can move the gradients at and beside Hg and Sb. In our tests it moved some heavy elements' by next to nothing, and Bi's in Bi₂Se₃ by over half.", "The gradients are those of the magnetic state, whose order, uneven filling of the orbitals or slight distortion can give a site a gradient or an asymmetry that the structure's symmetry forbids.", "The remaining notes are on the crystal's structure and ground state.", "Without a U, the gap in r²SCAN+rVV10 of a compound with moments on an open d shell can be several times too narrow.", "r²SCAN+rVV10 can choose the wrong magnetic order, or give one to a crystal that really has none."], "values": {"sites": {"Sb1": {"isomer_shift_mm_per_s": -3.54, "quadrupole_coupling_mm_per_s": 9.97, "Vzz_1e21_V_per_m2": -22.7, "asymmetry": 0.12, "Vzz_axis": "at 55° to its shortest bond (to Se)", "contact_hyperfine_field_T": null}, "Sb2": {"isomer_shift_mm_per_s": -5.22, "quadrupole_coupling_mm_per_s": 8.16, "Vzz_1e21_V_per_m2": -18.6, "asymmetry": 0.78, "Vzz_axis": "at 45° to its shortest bond (to Se)", "contact_hyperfine_field_T": null}}, "mean_isomer_shift_mm_per_s": -4.38}, "structure": {"cell": {"a": 7.475, "b": 10.574, "c": 12.613, "alpha": 69.1, "beta": 79.83, "gamma": 88.03}, "sites": [["N", "2i", 0.0069, 0.2652, 0.2767], ["N", "2i", 0.1735, 0.9574, 0.2362], ["N", "2i", 0.2125, 0.2252, 0.0806], ["N", "2i", 0.4811, 0.2258, 0.2086], ["H", "2i", -0.0053, 0.1133, 0.0711], ["H", "2i", 0.0384, 0.9294, 0.265], ["H", "2i", 0.0522, 0.3514, 0.2845], ["H", "2i", 0.0366, 0.3661, -0.0143], ["H", "2i", 0.0928, 0.777, 0.6532], ["H", "2i", 0.1465, 0.7848, 0.8264], ["H", "2i", 0.1577, 0.612, 0.8403], ["H", "2i", 0.1597, 0.903, 0.0901], ["H", "2i", 0.1637, 0.4263, 0.0651], ["H", "2i", 0.1769, 0.143, 0.9538], ["H", "2i", 0.2451, 0.8774, 0.2789], ["H", "2i", 0.3644, 0.9821, 0.088], ["H", "2i", 0.3637, 0.6463, 0.9522], ["H", "2i", 0.3997, 0.3468, 0.9332], ["H", "2i", 0.4319, 0.4184, 0.0996], ["H", "2i", 0.4312, 0.8512, 0.79], ["H", "2i", 0.4724, 0.1847, 0.0085], ["H", "2i", 0.4805, 0.7287, 0.7394], ["Hg", "2i", 0.1599, 0.3333, 0.72], ["Fe", "2i", 0.219, 0.1321, 0.2748], ["Sb", "2i", 0.2985, 0.5732, 0.3777], ["Sb", "2i", 0.4274, 0.1709, 0.5342], ["C", "2i", 0.0671, 0.6975, 0.8312], ["C", "2i", 0.0884, 0.3384, 0.0672], ["C", "2i", 0.143, 0.1189, 0.0473], ["C", "2i", 0.2165, 0.9832, 0.1112], ["C", "2i", 0.3988, 0.2714, 0.0199], ["C", "2i", 0.495, 0.3269, 0.091], ["Se", "2i", 0.127, 0.3421, 0.4966], ["Se", "2i", 0.164, 0.6143, 0.1924], ["Se", "2i", 0.252, 0.0028, 0.4785], ["Se", "2i", 0.3176, 0.0887, 0.7555], ["Se", "2i", 0.4027, 0.5267, 0.6858]], "relaxed_in": "r²SCAN+rVV10", "starting_structure": "a measured one from the Crystallography Open Database"}, "ground_state": {"method": "r²SCAN+rVV10", "program": "dft", "energy_above_hull_meV_per_atom": 80, "magnetic_order": "antiferromagnetic"}, "notes_on_the_results": {"notes": ["At Sb1 the calculation gives a contact hyperfine field of size 1.5 T.", "At Sb2 the calculation gives a contact hyperfine field of size 4.1 T.", "By Löwdin's projections, Sb1's valence shell holds 1.80 s and 2.63 p electrons, of which the p orbital along the axis of Vzz holds 1.06 electrons, and the two across it 0.79 each on average; Sb2's valence shell holds 1.87 s and 2.58 p electrons, of which the p orbital along the axis of Vzz holds 0.97 electrons, and the two across it 0.80 each on average. These counts move charge from anions to cations, so they compare only between sites with like neighbours, and to about 0.03 electron. In our tests such counts followed large changes of a gradient, but not always those of about 10%. In a few test crystals an s electron was worth about −19 mm/s of shift, and a p electron +1."]}, "run_times": {"this_property": ["r²SCAN+rVV10 single point with electric field gradients (74 atoms, 48 k-points, spin-polarised): 7.9 min on 16 vCPUs (AMD EPYC).", "r²SCAN+rVV10 single point (74 atoms, 48 k-points, spin-polarised): 6.8 min on 16 vCPUs (AMD EPYC).", "Together these used 3.9 vCPU-hours."]}}